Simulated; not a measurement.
{"formula": "SrAuScSe3", "space_group": "Pnma", "property": "orbital make-up of the electronic states", "method": {"name": "r²SCAN, with Löwdin's projections of the states", "program": "our DFT code", "known_error": "In our tests on 61 crystals, our DFT code and VASP agreed within 0.05 eV on a centre and 1 point on a share nine times in ten, but another choice of orbitals often changes a share by 10 to 60% of itself, and typically moves a centre by 0.1 eV, or by 0.3 for an early metal's d and 0.7 for a metal's p."}, "notes": ["Our DFT code projects the states on free atoms' orbitals, made orthogonal by Löwdin's method, and our own script averages over energy, so counts and shares are approximate.", "A shell's centre is the mean energy of the middle 80% of its filled states, over all its element's atoms, and its marks are the means around their 10% and 90% points. Its count includes its share of the bonds, so a formally empty shell has one too.", "Energies are from the valence-band top, and states are counted down to −12 eV, or −17 for Sc 3d and Se 4p. A shell may have gaps between its marks, so its centre is a mean and needn't be a level. Weight in a distant band can pull a mark far out, and the centre too.", "The shares of the highest filled and the lowest empty state are means over any states that are degenerate with them. Those within 0.3 eV can differ, since a flatter band nearby can outweigh that state.", "The rest of the states lies in shells that aren't named, such as most elements' outer s, or in no orbital, as between the atoms. Most metals' empty p shells aren't projected on, so their neighbours' counts and shares take in part of that weight.", "The empty d shell of Sr is projected on for the shares, and not for the counts.", "The d shells of Sr and Sc are wide enough to take in part of the neighbours' states, so their weight in the filled states can be too high.", "These states are calculated without spin–orbit coupling, which would split Au 5d and Se 4p."], "structure": {"cell": {"a": 13.612, "b": 4.033, "c": 10.545}, "sites": [["Sr", "4c", 0.2278, 0.25, 0.0545], ["Au", "4c", 0.5058, 0.25, 0.5972], ["Sc", "4c", 0.0102, 0.25, 0.3302], ["Se", "4c", 0.0994, 0.25, 0.5609], ["Se", "4c", 0.3606, 0.25, 0.758], ["Se", "4c", 0.3731, 0.25, 0.36]], "relaxed_in": "r²SCAN", "starting_structure": "a calculated one from the Open Quantum Materials Database"}, "values": {"filled_shells": {"Au 5d": {"electrons_per_atom": 9.7, "centre_eV": -4.2, "lower_mark_eV": -5.5, "upper_mark_eV": -1.8}, "Sc 3d": {"electrons_per_atom": 1.6, "centre_eV": null, "lower_mark_eV": null, "upper_mark_eV": -1.5}, "Se 4p": {"electrons_per_atom": 4.9, "centre_eV": -2.93, "lower_mark_eV": -5.1, "upper_mark_eV": -1.2}}, "shares_within_0.3_eV_of_the_valence_band_top_percent": {"Se 4p": 66, "Au 5d": 26, "Sc 3d": 4, "Sr 4d": 3, "the rest": 2}, "shares_within_0.3_eV_of_the_conduction_band_bottom_percent": {"Sc 3d": 34, "Se 4p": 25, "Sr 4d": 15, "Au 5d": 1, "the rest": 25}, "shares_of_the_highest_filled_state_percent": {"Se 4p": 73, "Au 5d": 22, "Sr 4d": 2, "Sc 3d": 2, "the rest": 1}, "shares_of_the_lowest_empty_state_percent": {"Se 4p": 36, "Sr 4d": 13, "Sc 3d": 12, "Au 5d": 3, "the rest": 36}}, "ground_state": {"method": "r²SCAN", "program": "our DFT code", "energy_above_hull_meV_per_atom": 65, "magnetic_order": "none"}, "notes_on_the_results": {"notes": ["Part of Sc 3d lies far down, among the s bands, which pull its lower mark down to −8.7 eV, and can pull its centre too, which comes out at −2.98 eV, so neither is given as a value.", "The remaining notes are on the crystal's structure and ground state.", "At its size, the gap in r²SCAN is typically 20 to 40% too narrow, by our tests, and can be under half the real one."]}, "run_times": {"this_property": ["Our DFT code, r²SCAN single point with density of states, 2 runs (24 atoms, 63 k-points, 336-point k-mesh for the density of states): 87 s to 1.8 min each on 16 vCPUs (Intel Xeon).", "Of these, the runs added for the analysis of the shells (methods run: r²SCAN) used 29 vCPU-minutes.", "Of these, the runs added for the analysis of the band edges (methods run: r²SCAN) used 23 vCPU-minutes.", "A calculation may also rest on runs that weren't added for it."]}}